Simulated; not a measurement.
{"formula": "CaNi0.25Fe0.75Si2O6", "space_group": "C2/c", "property": "random alloy", "of": {"alloy": "CaNi1-xFexSi2O6", "x": 0.75}, "method": {"name": "r²SCAN+U (U = 2.5 eV on Fe and 2.4 eV on Ni) on a special quasirandom cell of 120 atoms, at 0 K and without the entropy of mixing; the gap is HSE06's without spin–orbit coupling, from that cell's highest filled level to its lowest empty one", "program": "The DFT code, and icet 4.0 for the arrangement", "known_error": "In our tests on 44 magnetic insulators of 3d metals, HSE06 missed the measured gap, mostly an edge of absorption, by 0.7 eV on average, and was usually too wide."}, "notes": ["The gap is that of one small arrangement, whose outermost levels may lie on a few atoms, so it can differ in a larger cell.", "In our tests two codes' mixing energies differed by up to 1.3 meV per atom, which here would be 0.07 eV in the interaction parameter.", "r²SCAN+U can choose the wrong magnetic order for an end member, or give one to a crystal that really has none.", "The cell holds only 3 Ni atoms, so it is a rough stand-in for a random alloy.", "The distances are means over each shared site's 6 nearest atoms."], "caution": "Some of these results are doubtful; see the notes after them.", "values": {"band_gap_eV": 3.52, "mixing_energy_meV_per_atom": 0.6, "interaction_parameter_eV_per_shared_site": 0.031, "formation_energy_eV_per_atom": -2.918, "net_spin_moment_μB_per_atom": null, "mean_sizes_of_spin_moments_in_atomic_spheres_μB": {"Fe": 3.45, "Ni": 1.73}, "density_g_per_cm3": 3.69, "volume_Å3_per_atom": 11.21, "volume_above_vegards_law_percent": 0.0, "mean_nearest_neighbour_distances_Å": {"Ni–O": 2.09, "Fe–O": 2.13}}, "structure": {"cell": {"a": 9.844, "b": 8.976, "c": 5.254, "beta": 105.04}, "sites": [["Ca", "4e", 0, 0.2009, 0.25], [{"Ni": 0.25, "Fe": 0.75}, "4e", 0, 0.5917, 0.25], ["Si", "8f", 0.2121, 0.0928, 0.7668], ["O", "8f", 0.1192, 0.4099, 0.1516], ["O", "8f", 0.1374, 0.248, 0.676], ["O", "8f", 0.1495, 0.0193, 0.0051]], "relaxed_in": "r²SCAN+U", "starting_structure": "one between the relaxed CaNiSi2O6 and CaFeSi2O6, both begun in the structure of CaNiSi2O6, which is a measured one from the Crystallography Open Database"}, "ground_state": {"method": "r²SCAN+U", "program": "dft", "energy_above_hull_meV_per_atom": 1}, "notes_on_the_results": {"notes": ["The cell's spins were started in the antiferromagnetic order that was found for CaFeSi2O6, with its ions' orbitals filled as in the end members. No other start was tried, so a lower state may exist, and a real alloy's spins may be disordered. The mixing energy is taken from each end member's own lowest state, which for CaNiSi2O6 is antiferromagnetic.", "The cell's net moment of 0.02 μB per atom doesn't count as a value, since it depends on how this one arrangement shares the atoms between the two directions of spin.", "The structure is the supercell's average, in CaNiSi2O6's symmetry, and the atoms lie up to 0.08 Å from its sites. A learned potential took the relaxation's first steps, and DFT finished it.", "The formation energy is relative to fcc Ca, Fe's fitted energy, Ni's fitted energy, diamond Si and O₂'s fitted energy.", "The lowest calculated mixture of competing phases rests on the fitted energy of Ni, with which that metal's compounds are usually off by 0.1 eV for each of its atoms, and seldom by over 0.3. Alloys and other metal-rich compounds of Ni are left out in r²SCAN+U, and one of them might lower the mixture."]}, "run_times": {"this_property": ["r²SCAN+U single point, 8 runs (20 atoms): from 11 s (45 k-points, light settings) to 26 s (168 k-points, spin-polarised) on 4 vCPUs, summing to 2.5 min.", "r²SCAN+U single point, 9 runs (spin-polarised, light settings): from 8 s to 14 s (both of those: 40 atoms, 24 k-points) on 16 vCPUs, summing to 97 s.", "r²SCAN+U single point (40 atoms, 84 k-points, spin-polarised): 4 s on one H100 GPU.", "r²SCAN+U relaxation (20 atoms, 45 k-points, spin-polarised, 5 steps): 20 s on 4 vCPUs (Intel Xeon 6975P-C).", "r²SCAN+U single point with band energies (40 atoms, 84 k-points, bands at 67 k-points, spin-polarised): 47 s on 16 vCPUs (Intel Xeon).", "r²SCAN+U single point with band energies (40 atoms, 84 k-points, bands at 32 k-points, spin-polarised): 97 s on 4 vCPUs (Intel Xeon 6975P-C).", "The learned potential PET-OMat, first guess at the structure, which DFT may not use (20 atoms): 14 s on 4 vCPUs (AMD EPYC).", "r²SCAN+U single point, 9 runs: from 6 s (20 atoms, 48 k-points, light settings) to 24 s (40 atoms, 12 k-points, spin-polarised, light settings) on 4 vCPUs (AMD EPYC), summing to 2.1 min.", "r²SCAN+U single point, 13 runs (spin-polarised): from 8 s (40 atoms, 24 k-points, light settings) to 21 min (120 atoms, 36 k-points) on 16 vCPUs, summing to 24 min.", "r²SCAN+U search for the lowest filling of the orbitals, 2 runs (spin-polarised, light settings): 18 s (40 atoms, 6 k-points) and 27 s (20 atoms, 12 k-points) on 4 vCPUs (AMD EPYC).", "r²SCAN+U relaxation, 2 runs (spin-polarised): 10 s (20 atoms, 48 k-points, 6 steps) and 9.2 min (120 atoms, 12 k-points, 7 steps) on 16 vCPUs.", "r²SCAN+U single point with band energies, 4 runs (spin-polarised): from 23 s (40 atoms, 90 k-points, bands at 25 k-points) to 26 min (120 atoms, 36 k-points, bands at 54 k-points) on 16 vCPUs, summing to 47 min.", "The learned potential PET-OMat, relaxations of the shaken end members, with the choice of their supercell (120 atoms): 57 s on 4 vCPUs (AMD EPYC).", "icet and the learned potential PET-OMat, search for a special quasirandom structure, and its relaxation to start DFT from (120 atoms): 65 s on 4 vCPUs (AMD EPYC).", "r²SCAN+U relaxation, unconverged (120 atoms, 12 k-points, spin-polarised, 6 steps): 7.0 min on 16 vCPUs (AMD EPYC).", "HSE06 single point with band energies (120 atoms, 4 k-points, bands at 3 k-points, spin-polarised): 9.7 min on 32 vCPUs (Intel Xeon).", "Together these used 30 vCPU-hours and 4 s of an H100.", "Its runs, timed or not, include those on its pure end members."]}}